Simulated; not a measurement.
{"formula": "InCrBr6", "space_group": "C2", "property": "altermagnetism and spin splitting", "method": {"name": "r²SCAN+U+rVV10 (U = 1 eV on Cr)", "program": "dft", "known_error": "Its classing of a given order agreed with a second analysis for all 137 antiferromagnets in our tests, so it is as sure as the calculated order and structure."}, "notes": ["These values belong to the calculated collinear order, which may well not be the real one, and another order would have others.", "In the calculated order, spins are opposed in half of the Cr–Cr pairs at 6.56 Å and in all at 7.63 Å. The real crystal's pattern can be another.", "The remaining notes are on the crystal's structure and ground state.", "In our tests on five chlorides and bromides, the gap in r²SCAN with a U was up to 1.5 eV too narrow.", "r²SCAN+U+rVV10 can choose the wrong magnetic order, or give one to a crystal that really has none."], "values": {"is_altermagnet": false, "largest_spin_moment_within_a_sphere_μB": 2.9}, "structure": {"cell": {"a": 6.56, "b": 11.345, "c": 6.57, "beta": 108.96}, "sites": [["In", "2a", 0, 0, 0], ["Cr", "2a", 0, 0.6669, 0], ["Br", "4c", 0.2268, 0.8242, 0.2419], ["Br", "4c", 0.2345, 0.664, 0.7632], ["Br", "4c", 0.2379, 0.5129, 0.2396]], "relaxed_in": "r²SCAN+U+rVV10 (U = 1 eV on Cr)", "starting_structure": "a calculated one from the Open Quantum Materials Database"}, "ground_state": {"method": "r²SCAN+U+rVV10", "program": "dft", "energy_above_hull_meV_per_atom": 7, "magnetic_order": "antiferromagnetic"}, "notes_on_the_results": {"notes": ["It isn't an altermagnet, since a translation takes one spin's atoms to the other's, which makes the two spins' bands the same at every k-point. None of the orders that were searched is one."]}}